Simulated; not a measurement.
{"formula": "HfZn2", "space_group": "Fd-3m", "property": "sound speeds, the Debye temperature, and rough estimates of the thermal conductivity", "method": {"name": "Christoffel's equation for sound, starting from the crystal as relaxed in revTPSS", "program": "VASP 6.6.1", "run_in": "revTPSS", "by_quantity": ["Debye temperature, longitudinal speed of sound, transverse speed of sound: revTPSS, from the elastic constants"], "in_general": "The elastic constants, from strained cells in the ground state's own method, give the speeds and the Debye temperature. Cahill's model gives the conductivity of a glass, and Slack's formula a rough one for the crystal, with no scattering calculated and the anharmonicity guessed from Poisson's ratio. In our test on 51 measured crystals, with r²SCAN's elastic constants, Slack's was typically off by a factor of 2.6, either way. The ground state's own program gives the stresses. Our own scripts fit the elastic constants to them, and apply the published formulas."}, "structure": {"origin_choice": 2, "cell": {"a": 7.224}, "sites": [["Hf", "8a", 0.125, 0.125, 0.125], ["Zn", "16d", 0.5, 0.5, 0.5]], "relaxed_in": "revTPSS", "starting_structure": "a measured one from the Crystallography Open Database"}, "values": {"longitudinal_sound_speed_of_a_polycrystal_in_km/s": 4.53, "shear_sound_speed_of_a_polycrystal_in_km/s": 2.55, "Debye_mean_of_the_sound_speeds_in_km/s": 2.83, "highest_sound_speed_in_any_direction_in_km/s": 4.56, "lowest_sound_speed_in_any_direction_in_km/s": 2.5, "acoustic_impedance_of_a_polycrystal_in_MRayl": 49.4, "Debye_temperature_from_the_elastic_constants_in_K": 337, "least_lattice_thermal_conductivity_at_300_K_by_Cahill's_model_in_W/(m_K)": 0.79, "lattice_thermal_conductivity_at_300_K_by_Slack's_formula_in_W/(m_K)": null}, "notes_on_the_results": {"notes": ["Sound, from the elastic constants by VASP's revTPSS: in a polycrystal 4.53 km/s lengthwise and 2.55 in shear, from a bulk modulus of 130 GPa, a shear modulus of 70.8 GPa and a density of 10.90 g/cm³. Its acoustic impedance is 49.4 MRayl.", "The three waves' speeds in km/s are 4.50, 2.58 and 2.58 along a. Over all directions they range from 2.50 to 4.56.", "Debye temperature: 337 K, from a mean speed of 2.83 km/s, which is over the single crystal's directions and weights the slowest waves most.", "Cahill's model gives 0.79 W/(m K) at 300 K for the conductivity that its lattice would have as a glass, which is roughly the least that it could have.", "In revTPSS it is a metal, whose electrons carry and scatter heat, so Slack's estimate is left out."]}, "run_times": {"this_calculation": ["The learned potential PET-OMat, finite-difference Hessian to precondition DFT's relaxation, 3 runs (6 atoms): 1 to 11 s each on 4 vCPUs (AMD EPYC), summing to 22 s.", "VASP, revTPSS relaxation in a fixed cell for the elastic constants, 2 runs (6 atoms, 13×13×13 k-mesh, spin-polarised): 13 min (3 steps) and 15 min (2 steps) on 32 vCPUs (AMD EPYC).", "VASP, revTPSS relaxation in a fixed cell for the elastic constants (6 atoms, 13×13×13 k-mesh, spin-polarised, 1 step): 4.0 min on 16 vCPUs (Intel Xeon).", "Together these used 16 vCPU-hours."]}}